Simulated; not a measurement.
{"formula": "NH4CH2NS2", "space_group": "Cc", "property": "effective masses", "method": {"name": "r²SCAN+rVV10 without spin–orbit coupling or phonons, as the bare bands' conductivity masses, averaged over each edge's carriers at 300 K", "program": "The DFT code and BoltzTraP2 26.3.1"}, "notes": ["A carrier's mass is the harmonic mean over directions.", "The distance to the next band is the least at one k-point, among the states within 0.1 eV of the edge.", "Coordinates of k are in the reciprocal axes of the conventional cell.", "The remaining notes are on the crystal's structure and ground state.", "In a crystal of molecules, the gap in r²SCAN+rVV10 was typically 35 to 45% narrower than by G₀W₀ in our tests."], "caution": "Some of these results are doubtful; see the notes after them.", "values": {"electron_mass_mₑ": 2.0, "electron_masses_by_direction_mₑ": {"at 14° from a": 1.4, "at 14° from the normal to the ab plane": 2.1, "along b": 3.1}, "electron_density_of_states_mass_mₑ": 1.9, "effective_density_of_conduction_states_at_300_K_per_cm3": 6.8e+19, "conduction_bottom_at": "zone-boundary point k = (1, 0, 0)", "distance_to_the_next_conduction_band_eV": 0.02, "hole_mass_mₑ": 4.5, "hole_masses_by_direction_mₑ": {"at 8° from a": 2.3, "at 8° from the normal to the ab plane": 5.4, "along b": 17}, "hole_density_of_states_mass_mₑ": 8.2, "effective_density_of_valence_states_at_300_K_per_cm3": 5.9e+20, "valence_top_at": "zone-boundary point k = (0.5, 0.5, −0.5)", "distance_to_the_next_valence_band_eV": 0.0}, "structure": {"cell": {"a": 14.846, "b": 9.287, "c": 9.267, "beta": 130.15}, "sites": [["C", "4a", 0, 0.1968, 0], ["C", "4a", 0.085, 0.2559, 0.5474], ["H", "4a", 0.0195, 0.0547, 0.4414], ["H", "4a", 0.0766, 0.1746, 0.2774], ["H", "4a", 0.1713, 0.1577, 0.227], ["H", "4a", 0.1966, 0.4925, 0.0414], ["H", "4a", 0.1976, 0.4264, 0.8738], ["H", "4a", 0.2846, 0.0939, 0.951], ["H", "4a", 0.2933, 0.4444, 0.5151], ["H", "4a", 0.2908, -0.0123, 0.6211], ["H", "4a", 0.3127, 0.3912, 0.1056], ["H", "4a", 0.3792, 0.0405, 0.5791], ["H", "4a", 0.402, 0.1224, 0.1793], ["H", "4a", 0.4133, 0.3105, 0.8588], ["N", "4a", -0.0006, 0.1592, 0.4414], ["N", "4a", 0.0892, 0.1721, 0.1824], ["N", "4a", 0.2504, 0.4655, 0.0103], ["N", "4a", 0.339, 0.0474, 0.0837], ["S", "4a", 0.0263, 0.1884, 0.8455], ["S", "4a", 0.0496, 0.4323, 0.5385], ["S", "4a", 0.2283, 0.196, 0.6839], ["S", "4a", 0.3633, 0.27, 0.4301]], "relaxed_in": "r²SCAN+rVV10", "starting_structure": "a calculated one from the Materials Project"}, "ground_state": {"method": "r²SCAN+rVV10", "program": "dft", "energy_above_hull_meV_per_atom": 35, "magnetic_order": "none"}, "notes_on_the_results": {"notes": ["The remaining notes are on the crystal's structure and ground state.", "Another structure of this formula, one from the Materials Project in space group Pca2_1, lies 8 meV per atom below the crystal."], "on_the_method": {"known_error": "We have no test on crystals of molecules or on bands as narrow as its holes', whose masses depend strongly on the functional, and whose real carriers often hop as small polarons."}}, "run_times": {"this_property": ["r²SCAN+rVV10 single point with band energies, 6 runs (44 atoms, 24 k-points): from 16 s (bands at 26 k-points) to 76 s (bands at 268 k-points) on 16 vCPUs (Intel Xeon), summing to 4.6 min.", "BoltzTraP2, band interpolation and Boltzmann transport (44 atoms, 7 bands, 573 irreducible k-points): 16 s on 4 vCPUs (AMD EPYC).", "Together these used 75 vCPU-minutes."]}}